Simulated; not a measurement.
{"formula": "Cr3Ga", "space_group": "Pm-3n", "property": "relaxed structure and ground state", "method": {"name": "optB86b-vdW", "program": "VASP 6.6.1", "in_general": "The crystal is relaxed with density functional theory in VASP, a plane-wave PAW code, using optB86b-vdW, a nonlocal van der Waals functional, with spin. DFT starts from a learned potential's guess (PET-MAD or PET-OMat) where that lies near the starting structure, and from the starting structure too where the guess goes far. A few collinear magnetic orders are tried wherever a moment survives, and the relaxation keeps the starting symmetry unless such an order lowers it. All this is at 0 K, for perfectly ordered crystals, without zero-point energy, spin–orbit coupling or a Hubbard U. VASP gives the energies, forces and stresses, and our own optimiser moves the atoms and the cell, with the stress corrected for the finite cutoff."}, "values": {"volume_Å3_per_atom": 11.85, "density_g_per_cm3": 7.9, "formation_energy_eV_per_atom": -0.046, "band_gap_eV": 0.0, "magnetic_order": "none"}, "structure": {"cell": {"a": 4.56}, "sites": [["Cr", "6c", 0.25, 0, 0.5], ["Ga", "2a", 0, 0, 0]], "relaxed_in": "optB86b-vdW", "starting_structure": "a measured one from the Crystallography Open Database", "before_relaxation": {"space_group": "Pm-3n", "cell": {"a": 4.652}, "sites": [["Cr", "6c", 0.25, 0, 0.5], ["Ga", "2a", 0, 0, 0]]}}, "measured": ["Measured at an unlisted temperature: a = 4.652 Å (Girgis, Journal of the Less-Common Metals 65, 1, 1979; COD 1524415). The relaxed volume is 5.8% smaller."], "notes_on_the_results": {"notes": ["Relaxed Cr₃Ga: space group Pm-3n, 8 atoms in the primitive cell, 11.85 Å³ per atom, 7.90 g/cm³", "Neighbours: Cr has 10 Cr (2 at 2.28 and 8 at 2.79 Å) and 4 Ga at 2.55 Å. Ga has 12 Cr at 2.55 Å [icosahedron]. The shortest Ga–Ga distance is 3.95 Å.", "Formation energy: −0.046 eV per atom, from antiferromagnetic bcc Cr (space group Im-3m) and α-Ga (space group Cmce).", "Magnetism: no moments. No lower state came from starting with parallel or opposed spins.", "Band gap (optB86b-vdW): none, so it is a metal. The density of states at the Fermi level, averaged over about 0.1 eV, is 0.69 per eV per atom."]}, "run_times": {"this_calculation": ["VASP, optB86b-vdW single point, 10 runs (8 atoms): from 39 s (256 k-points, light settings) to 6.9 min (54 k-points, spin-polarised, light settings) on 16 vCPUs (AMD EPYC), summing to 21 min.", "VASP, optB86b-vdW single point, 7 runs (16 atoms, 128 k-points, spin-polarised, light settings): 3.5 to 27 min each on 32 vCPUs, summing to 54 min.", "The learned potential PET-OMat, finite-difference Hessian to precondition DFT's relaxation, 3 runs: from 7 s to 8 s (both of those: 16 atoms) on 4 vCPUs (Intel Xeon), summing to 23 s.", "VASP, optB86b-vdW relaxation (8 atoms, 256 k-points, 3 steps): 1.8 min on 16 vCPUs (AMD EPYC).", "VASP, optB86b-vdW relaxation, 2 runs (16 atoms, 175 k-points, spin-polarised): 31 min (8 steps) and 34 min (6 steps) on 32 vCPUs.", "VASP, optB86b-vdW single point with band energies (8 atoms, 500 k-points, bands at 55 k-points): 1.9 min on 16 vCPUs (AMD EPYC).", "Together these used 70 vCPU-hours."]}}